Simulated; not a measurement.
{"material": "amorphous SiO₂/largely crystalline HfO₂ with an oxide layer of 75% Dy and 25% Zr", "family": "dipole layers between amorphous silica and largely crystalline hafnia", "design": {"dopant": "Dy", "codopant": "Zr", "share": 25}, "added_cations_1e14_per_cm2": {"Dy": 5.44, "Zr": 1.81}, "method": "Learned potentials made this structure. NEP89 quenched the two films, and PET-MAD relaxed them, and then, with every mass set to 25 u, melted the middle of the stack at 5000 K, held it at 3200 K for 4.5 ps, cooled it to 1400 K in 9 ps and then to 100 K, and relaxed it. r²SCAN in our DFT code at 500 eV (PAW, Γ point, dipole correction) then relaxed it for up to 12 steps, towards 0.12 eV/Å. Atoms tagged 0 stayed where the potentials put them, and those tagged 2 moved as one body. The undoped stacks' and crystalline oxides' values were calculated beforehand in our DFT code, with the same PAW files. A threshold shift is the vacuum step of a blank, which is the same stack with a layer of HfO₂, less this stack's. The learned potential is poor for open 4f shells, so it melted Y in place of Dy, and only the DFT relaxation tells the two apart. There Dy is trivalent, with its 4f electrons held in the core, so their levels are left out of the gap.", "check_against_measurements": "This method missed its check: for six elements, differences between mean shifts were 0.32 V off, where 0.25 was allowed and predicting no change gives 0.44. That supports a large change's direction, and not its size. The other quantities are unchecked. Measured with Dy alone, in other stacks: about −0.25 V from a 1 nm cap, of which an unknown share reached the interface (Van Elshocht et al., Journal of Vacuum Science and Technology B 27, 209, 2009). No measured shift was compared for Zr.", "limits": "There is no silicon channel, gate metal or fixed charge, and the layer was put at the interface by hand. The potentials have no explicit long-range electrostatics. PET-MAD's energies favour large dipoles more than r²SCAN's do, so it probably exaggerates differences between layers. The slab's free faces can set its gap. The melt's height is fixed by an assumed volume for each oxide, which the added thickness mostly repeats.", "note": "This is one small glass. Its step scatters from glass to glass by 0.6 to 1.2 V, depending on the layer, so only the mean of many is a prediction. A state's shares are as our DFT code divides it among the atoms, and another division would give other shares.", "caution": "Some of these results are doubtful; see the notes after them.", "zero_of_the_shifts": "The blank only adds HfO₂ to HfO₂, which should shift nothing, yet its vacuum step lies 0.26 ± 0.05 V from that of the stack with no layer, for an unknown cause. So the zero of these shifts is unsure by about that much, and those from the blank were mostly more negative than the measured ones.", "threshold_shift_of_all_cells_V": {"mean": -0.361, "standard_error": 0.074, "cells": 127, "mean_from_the_stack_with_no_layer": -0.1}, "r2SCAN": {"vacuum_step_hafnia_less_silica_eV": -1.415, "slab_gap_eV": 3.694, "highest_filled_state_shares": {"O": 0.95, "Si": 0.01, "Hf": 0.01, "Dy": 0.02, "Zr": 0.0}, "lowest_empty_state_shares": {"O": 0.4, "Si": 0.0, "Hf": 0.6, "Dy": 0.0, "Zr": 0.0}, "threshold_shift_V": 0.36, "largest_force_left_eV_per_angstrom": 0.093, "dopants": {"Dy": {"effective_coordination_number": 5.17, "oxygen_bond_angstrom": 2.273, "share_of_its_oxygens_on_Si": 0.43, "share_of_its_oxygens_on_Hf": 0.39}, "Zr": {"effective_coordination_number": 4.33, "oxygen_bond_angstrom": 2.006, "share_of_its_oxygens_on_Si": 0.2, "share_of_its_oxygens_on_Hf": 0.4}}, "Si_O_Si_bridges": 43, "oxygens_on_one_Si": 10, "O_O_bonds": 0}, "structure_from_the_learned_potentials": {"cell_angstrom": [10.5, 10.5, 29.0], "elements": "O Si O O O Si Si Si Si O O Si O O Si O O Si O O O Si O O O O O Si Si Si O O O O O Si O Si O Si O O O Si Si O O O Si Si O O Si O Si O O O O O O Si O O Si O O O O O O Si Hf O O Hf O Hf O Hf O O Hf O Hf O O O O O Hf Hf Hf O O Hf O O O Hf O Hf O Hf O O O O Hf Hf Hf Hf O Hf O O O Hf O O O O O Hf O Hf O O O O Hf O O O O Hf O O O O O Hf O O Dy Dy O Dy O Dy O Dy O O Dy O Zr O O O O O O O Zr", "tags": "000101101000011110101101111000110100010111000001100111101000011001010111222211211122221111112221221122221111221112222112212122111112211121222211111111111111111111111", "positions_angstrom": [[9.705, 2.914, 5.263], [5.353, 4.503, 6.674], [2.316, 9.972, 5.788], [5.788, 3.88, 10.611], [0.91, 6.389, 7.603], [10.043, 8.838, 13.314], [4.736, 0.652, 13.268], [0.956, 6.766, 6.004], [1.692, 7.395, 11.421], [6.154, 0.969, 7.869], [7.594, 1.298, 5.701], [10.492, 2.656, 8.413], [0.578, 3.699, 7.318], [7.91, 8.946, 9.956], [4.689, 2.756, 11.024], [1.296, 7.317, 9.849], [2.34, 10.161, 10.078], [9.18, 1.547, 6.04], [4.97, 9.849, 9.999], [6.654, 5.392, 6.294], [1.793, 5.888, 12.023], [3.606, 9.571, 10.888], [1.204, 1.643, 8.791], [0.406, 9.865, 14.251], [8.964, 9.753, 12.361], [5.334, 1.933, 12.324], [10.012, 4.916, 13.247], [7.882, 5.614, 7.3], [3.874, 9.891, 6.324], [2.011, 6.292, 8.789], [0.619, 8.237, 12.261], [6.427, 6.391, 9.906], [5.508, 2.968, 6.157], [4.255, 5.478, 12.347], [10.183, 0.298, 5.69], [0.75, 9.684, 6.253], [4.953, 0.424, 5.622], [7.812, 7.31, 9.614], [9.308, 1.839, 7.638], [3.036, 4.995, 11.414], [10.28, 10.275, 10.12], [3.24, 3.35, 11.446], [0.666, 5.363, 5.181], [6.073, 1.426, 6.304], [3.725, 6.947, 6.486], [9.153, 5.271, 6.455], [5.13, 4.514, 8.295], [2.634, 5.128, 9.764], [9.184, 2.531, 11.161], [10.303, 4.247, 5.996], [4.221, 5.457, 6.029], [9.96, 3.122, 9.869], [1.076, 0.068, 9.203], [2.206, 10.295, 16.381], [6.272, 4.826, 9.404], [3.804, 10.355, 7.888], [8.085, 3.616, 11.615], [2.442, 7.147, 5.55], [4.506, 8.368, 6.249], [0.769, 9.697, 7.886], [0.193, 8.203, 5.787], [8.832, 10.051, 10.736], [8.224, 1.117, 10.783], [7.91, 7.113, 7.95], [4.909, 0.551, 8.838], [3.195, 8.082, 11.383], [7.689, 4.542, 8.521], [4.478, 1.835, 9.707], [3.37, 6.848, 8.083], [3.741, 10.39, 12.26], [8.859, 6.64, 10.631], [0.849, 0.274, 15.532], [0.884, 6.54, 23.38], [0.875, 2.538, 21.812], [0.883, 5.063, 21.996], [4.382, 1.286, 23.393], [7.751, 3.595, 18.047], [2.416, 10.126, 18.438], [2.633, 5.39, 23.813], [0.949, 2.616, 19.57], [6.133, 6.511, 19.882], [9.596, 3.441, 20.098], [6.131, 3.95, 22.286], [6.133, 0.138, 23.819], [0.88, 1.283, 23.392], [7.879, 10.317, 21.998], [5.905, 1.3, 19.733], [4.567, 6.397, 17.924], [0.708, 0.679, 19.184], [2.925, 7.444, 15.874], [6.131, 5.159, 18.271], [4.381, 2.655, 19.601], [7.882, 6.539, 23.383], [4.378, 7.787, 21.805], [0.882, 10.318, 21.991], [9.612, 4.913, 17.99], [2.63, 2.58, 23.767], [7.877, 2.54, 21.807], [2.63, 3.611, 20.155], [9.675, 10.015, 18.33], [6.134, 7.829, 23.76], [7.881, 1.288, 23.391], [4.382, 10.314, 22.004], [2.632, 3.948, 22.291], [9.583, 8.871, 20.131], [5.746, 7.509, 15.231], [5.995, 0.983, 16.86], [9.563, 6.271, 19.8], [6.131, 9.201, 22.288], [9.631, 9.204, 22.277], [6.351, 10.319, 18.44], [2.656, 6.062, 17.163], [6.156, 9.018, 20.109], [4.382, 6.534, 23.388], [2.625, 7.832, 23.758], [9.624, 2.584, 23.769], [7.877, 7.789, 21.798], [0.777, 7.349, 19.652], [2.798, 9.136, 20.153], [9.633, 5.394, 23.81], [4.381, 5.063, 21.997], [8.1, 2.392, 14.9], [9.632, 7.835, 23.748], [4.423, 7.685, 19.609], [4.378, 2.536, 21.808], [2.63, 9.2, 22.283], [2.657, 6.642, 19.476], [0.724, 6.157, 17.871], [1.192, 1.838, 15.196], [6.109, 3.851, 20.13], [7.901, 7.536, 19.645], [9.633, 0.14, 23.808], [6.132, 5.388, 23.811], [8.251, 0.848, 18.867], [2.915, 4.54, 15.966], [7.718, 2.528, 19.742], [2.627, 0.138, 23.812], [4.434, 9.284, 18.034], [7.881, 5.067, 21.995], [0.884, 7.789, 21.794], [6.128, 2.58, 23.762], [9.63, 3.952, 22.292], [9.344, 4.944, 16.058], [0.863, 8.774, 18.223], [4.336, 9.037, 15.626], [7.652, 1.262, 13.111], [9.138, 7.752, 14.053], [3.312, 2.368, 16.074], [0.492, 3.408, 17.872], [10.111, 3.365, 14.647], [6.103, 10.391, 13.66], [4.944, 5.466, 14.418], [7.088, 5.617, 13.679], [7.861, 6.294, 17.944], [7.807, 6.666, 15.5], [9.825, 2.065, 12.566], [8.497, 5.497, 12.313], [3.074, 1.556, 18.476], [5.103, 3.129, 14.941], [4.904, 3.462, 17.854], [3.897, 0.735, 14.632], [6.386, 4.967, 16.241], [10.068, 0.179, 16.526], [7.884, 8.936, 18.042], [6.6, 2.874, 16.155]]}, "structure_after_r2SCAN": {"cell_angstrom": [10.5, 10.5, 29.0], "elements": "O Si O O O Si Si Si Si O O Si O O Si O O Si O O O Si O O O O O Si Si Si O O O O O Si O Si O Si O O O Si Si O O O Si Si O O Si O Si O O O O O O Si O O Si O O O O O O Si Hf O O Hf O Hf O Hf O O Hf O Hf O O O O O Hf Hf Hf O O Hf O O O Hf O Hf O Hf O O O O Hf Hf Hf Hf O Hf O O O Hf O O O O O Hf O Hf O O O O Hf O O O O Hf O O O O O Hf O O Dy Dy O Dy O Dy O Dy O O Dy O Zr O O O O O O O Zr", "tags": "000101101000011110101101111000110100010111000001100111101000011001010111222211211122221111112221221122221111221112222112212122111112211121222211111111111111111111111", "positions_angstrom": [[9.705, 2.914, 5.263], [5.353, 4.503, 6.674], [2.316, 9.972, 5.788], [5.735, 3.912, 10.577], [0.91, 6.389, 7.603], [10.089, 9.04, 13.261], [4.643, 0.814, 13.18], [0.956, 6.766, 6.004], [1.669, 7.406, 11.435], [6.154, 0.969, 7.869], [7.594, 1.298, 5.701], [10.492, 2.656, 8.413], [0.578, 3.699, 7.318], [7.826, 9.028, 9.87], [4.656, 2.787, 10.959], [1.325, 7.325, 9.852], [2.304, 10.149, 10.064], [9.18, 1.547, 6.04], [4.949, 9.87, 10.02], [6.654, 5.392, 6.294], [1.791, 5.885, 11.999], [3.566, 9.598, 10.889], [1.204, 1.643, 8.791], [0.52, 10.218, 13.902], [8.908, 9.795, 12.272], [5.372, 1.948, 12.2], [9.86, 5.118, 13.038], [7.882, 5.614, 7.3], [3.874, 9.891, 6.324], [2.011, 6.292, 8.789], [0.562, 8.226, 12.255], [6.501, 6.383, 9.95], [5.508, 2.968, 6.157], [4.286, 5.602, 12.088], [10.183, 0.298, 5.69], [0.75, 9.684, 6.253], [4.953, 0.424, 5.622], [7.816, 7.387, 9.573], [9.308, 1.839, 7.638], [3.016, 5.009, 11.331], [10.23, 10.321, 10.081], [3.226, 3.367, 11.459], [0.666, 5.363, 5.181], [6.073, 1.426, 6.304], [3.725, 6.947, 6.486], [9.153, 5.271, 6.455], [5.13, 4.514, 8.295], [2.57, 5.07, 9.708], [9.084, 2.588, 11.094], [10.303, 4.247, 5.996], [4.221, 5.457, 6.029], [9.953, 3.139, 9.849], [1.053, 0.077, 9.193], [2.089, 10.653, 16.119], [6.278, 4.836, 9.394], [3.804, 10.355, 7.888], [7.988, 3.707, 11.415], [2.442, 7.147, 5.55], [4.506, 8.368, 6.249], [0.769, 9.697, 7.886], [0.193, 8.203, 5.787], [8.77, 10.112, 10.652], [8.145, 1.164, 10.724], [7.91, 7.113, 7.95], [4.909, 0.551, 8.838], [3.157, 8.128, 11.433], [7.689, 4.542, 8.521], [4.433, 1.854, 9.657], [3.37, 6.848, 8.083], [3.667, 10.47, 12.228], [8.933, 6.816, 10.557], [0.801, 0.638, 15.213], [0.735, 6.898, 23.026], [0.727, 2.896, 21.458], [0.735, 5.421, 21.642], [4.233, 1.644, 23.038], [7.576, 3.911, 17.727], [2.238, 10.484, 18.125], [2.485, 5.748, 23.458], [0.843, 2.945, 19.205], [5.97, 6.872, 19.555], [9.459, 3.786, 19.714], [5.983, 4.307, 21.932], [5.985, 0.496, 23.464], [0.732, 1.641, 23.038], [7.731, 10.675, 21.644], [5.76, 1.653, 19.404], [4.395, 6.739, 17.605], [0.512, 1.019, 18.81], [2.745, 7.859, 15.597], [5.958, 5.504, 17.96], [4.231, 3.005, 19.282], [7.734, 6.897, 23.028], [4.23, 8.145, 21.45], [0.733, 10.676, 21.636], [9.47, 5.228, 17.723], [2.482, 2.938, 23.412], [7.728, 2.898, 21.452], [2.492, 3.996, 19.816], [9.515, 10.346, 17.918], [5.986, 8.187, 23.406], [7.732, 1.646, 23.036], [4.234, 10.672, 21.649], [2.483, 4.306, 21.936], [9.426, 9.231, 19.76], [5.606, 7.791, 15.013], [5.822, 1.338, 16.573], [9.405, 6.619, 19.509], [5.983, 9.559, 21.934], [9.482, 9.562, 21.922], [6.214, 10.667, 18.122], [2.481, 6.449, 16.83], [6.021, 9.372, 19.774], [4.234, 6.892, 23.033], [2.477, 8.19, 23.403], [9.476, 2.942, 23.414], [7.729, 8.147, 21.443], [0.602, 7.71, 19.307], [2.637, 9.482, 19.819], [9.484, 5.752, 23.456], [4.232, 5.421, 21.643], [7.927, 2.608, 14.658], [9.484, 8.193, 23.393], [4.264, 8.039, 19.267], [4.23, 2.894, 21.453], [2.482, 9.558, 21.928], [2.487, 7.012, 19.132], [0.539, 6.504, 17.548], [1.128, 2.206, 14.914], [5.96, 4.202, 19.788], [7.744, 7.889, 19.307], [9.484, 0.498, 23.454], [5.984, 5.746, 23.456], [8.107, 1.176, 18.512], [2.832, 4.96, 15.626], [7.57, 2.847, 19.398], [2.479, 0.496, 23.457], [4.3, 9.632, 17.73], [7.733, 5.425, 21.641], [0.736, 8.147, 21.44], [5.98, 2.938, 23.407], [9.481, 4.309, 21.937], [9.133, 5.199, 15.807], [0.703, 9.122, 17.866], [4.256, 9.37, 15.393], [7.606, 1.193, 13.081], [9.224, 8.206, 14.289], [3.186, 2.781, 15.804], [0.398, 3.753, 17.516], [9.932, 3.6, 14.479], [5.922, 10.476, 13.71], [4.831, 5.793, 14.19], [7.003, 5.978, 13.448], [7.714, 6.608, 17.659], [7.677, 7.002, 15.287], [9.684, 2.167, 12.522], [8.333, 5.58, 12.072], [2.861, 1.925, 18.232], [4.964, 3.479, 14.644], [4.722, 3.797, 17.527], [3.766, 1.094, 14.468], [6.235, 5.291, 15.962], [9.938, 0.536, 16.11], [7.724, 9.266, 17.669], [6.447, 3.208, 15.866]]}, "notes_on_the_results": {"known_limit": "Where our DFT code holds a lanthanide's 4f shell in the core, it uses pslibrary's PAW files with an added f projector. That projector was set by agreement with VASP, so a repeat in VASP isn't wholly independent. "}, "run_times": ["melt and quench of 2 cells with the learned potential PET-MAD, 64 runs (165 atoms): 3,005 to 5,240 s each on 4 vCPUs (AMD EPYC).", "r²SCAN relaxation in our DFT code, 128 runs (165 atoms): 149 to 958 s each on 16 vCPUs (AMD EPYC, Intel Xeon).", "HSE06 single point in our DFT code, 4 runs (165 atoms): 611 to 1,019 s each on 16 vCPUs (AMD EPYC, Intel Xeon)."]}